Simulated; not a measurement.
{"formula": "DyAsO4", "space_group": "I4_1/amd", "property": "lattice thermal conductivity", "of": {"temperature_K": 300}, "method": {"name": "the phonons' Boltzmann equation with three-phonon, four-phonon and isotope scattering, and wave-like tunnelling between branches, on forces from r²SCAN", "program": "Our DFT code, phono3py 4.13 and FourPhonon 1.3, with our own scripts for the force constants", "known_error": "In our test of r²SCAN near 300 K on 44 crystals that are bonded in three dimensions, it lay typically 13% above single crystals' measured values and 50% above polycrystals', and one in ten was off by a factor of 2."}, "notes": ["The conductivity is a mean over directions, for the perfect lattice as it is at 0 K, whether or not that survives to this temperature.", "The force constants were fitted to the forces in 76 randomly displaced supercells, with Born charges found by perturbation theory in our DFT code with r²SCAN.", "The strongest bonds set the cubic forces' share, which says little of a loosely held atom.", "The carriers' medians are weighted by the heat that each mode carries, and that of the free path needn't be the product of the other two. These medians follow whichever modes still carry the heat, so more scattering can raise them.", "Branches are counted from the lowest at each wavevector.", "The phonons' mesh has 686 wavevectors, and a listed mode's share of the heat is that of all its equivalent wavevectors together. The modes nearest Γ also stand for the longer waves that the mesh misses, so their shares, and those of the lowest frequencies, depend on the mesh.", "Tunnelling between branches is in the conductivity, and is left out of the shares of the heat and of the medians.", "The crystal is taken as perfectly ordered, and any mixing of its elements on one kind of site, as in a solid solution, would usually lower the conductivity, and greatly if their masses differ widely.", "The 4f levels of Dy, which scatter phonons and hold heat in a real crystal, are left out.", "Wavevectors q are in the reciprocal axes of the conventional cell.", "Our tests of these vibrations against measurement had no crystal with a partly filled 4f shell in the core.", "The remaining notes are on the crystal's structure and ground state.", "Dy is calculated as trivalent, with its 4f electrons held in the core, so their moment and levels are left out. Its PAW file is pslibrary's, regenerated with an added f projector that was set by agreement with VASP.", "The gap in r²SCAN is usually too narrow, but the 4f levels that are left out, above all Pr's and Tb's, can really lie inside a wide gap, and make the real one narrower still."], "values": {"conductivity_W_per_m_K": 11, "conductivity_by_axis_W_per_m_K": {"a": 10, "b": 10, "c": 13}, "isotopically_pure_conductivity_W_per_m_K": 11, "conductivity_in_100_nm_grains_W_per_m_K": 6.8, "conductivity_by_axis_within_one_100_nm_grain_W_per_m_K": {"a": 6.3, "b": 6.3, "c": 7.8}, "frequency_below_which_heat_is_carried_in_100_nm_grains_cm-1": {"50%": 82, "90%": 204}, "percent_of_heat_by_the_lowest_three_branches_in_100_nm_grains": 68, "lattice_thermal_diffusivity_mm2_per_s": 4.7, "isochoric_heat_capacity_MJ_per_m3_K": 2.34, "heat_carriers": {"median_free_path_nm": 52, "median_speed_km_per_s": 3.1, "median_lifetime_ps": 16, "percent_of_heat_capacity_that_carries_half_the_heat": 1.4}, "frequency_below_which_heat_is_carried_cm-1": {"50%": 65, "90%": 160}, "percent_of_heat_by_frequency_cm-1": {"0 to 50": 32, "50 to 100": 45, "100 to 150": 11, "150 to 200": 6, "200 to 250": 1, "250 to 300": 1, "over 300": 4}, "percent_of_heat_by_branch": {"1": 36, "2": 25, "3": 19, "4": 2, "5": 2, "6": 3, "7 to 36": 14}, "modes_that_carry_the_most_heat": [{"branch": 3, "at": "q = (1/7, 0, 1/7)", "equivalent_wavevectors": 8, "frequency_cm-1": 65, "speed_km_per_s": 6.3, "lifetime_ps": 23, "percent_of_heat": 4.2}, {"branch": 2, "at": "q = (1/7, 0, 0)", "equivalent_wavevectors": 4, "frequency_cm-1": 22, "speed_km_per_s": 3.2, "lifetime_ps": 140, "percent_of_heat": 3.6}, {"branch": 1, "at": "q = (1/7, 0, 1/7)", "equivalent_wavevectors": 8, "frequency_cm-1": 27, "speed_km_per_s": 2.9, "lifetime_ps": 85, "percent_of_heat": 3.3}, {"branch": 1, "at": "q = (1/7, 0, 0)", "equivalent_wavevectors": 4, "frequency_cm-1": 12, "speed_km_per_s": 1.8, "lifetime_ps": 410, "percent_of_heat": 3.1}, {"branch": 3, "at": "q = (1/7, 1/7, 1/7)", "equivalent_wavevectors": 8, "frequency_cm-1": 72, "speed_km_per_s": 5.9, "lifetime_ps": 20, "percent_of_heat": 2.7}, {"branch": 3, "at": "q = (0, 0, 1/7)", "equivalent_wavevectors": 2, "frequency_cm-1": 55, "speed_km_per_s": 7.0, "lifetime_ps": 34, "percent_of_heat": 2.4}, {"branch": 3, "at": "q = (1/7, 0, 0)", "equivalent_wavevectors": 4, "frequency_cm-1": 43, "speed_km_per_s": 6.1, "lifetime_ps": 25, "percent_of_heat": 2.2}, {"branch": 2, "at": "q = (1/7, 0, 1/7)", "equivalent_wavevectors": 8, "frequency_cm-1": 40, "speed_km_per_s": 3.9, "lifetime_ps": 31, "percent_of_heat": 2.1}], "heat_capacity_weighted_anharmonic_linewidth_percent_of_frequency": 1.3, "cubic_forces_at_classical_thermal_displacements_percent_of_harmonic": 14, "four_phonon_percent_of_heat_carrying_phonons_scattering": 5, "tunnelling_percent_of_conductivity": 3}, "structure": {"origin_choice": 2, "cell": {"a": 7.058, "c": 6.285}, "sites": [["Dy", "4a", 0, 0.75, 0.125], ["As", "4b", 0, 0.25, 0.375], ["O", "16h", 0, 0.0684, 0.2005]], "relaxed_in": "r²SCAN", "starting_structure": "a measured one from the Crystallography Open Database"}, "ground_state": {"method": "r²SCAN", "program": "our DFT code", "energy_above_hull_meV_per_atom": 0, "magnetic_order_without_4f_moments": "none"}, "notes_on_the_results": {"notes": ["The conductivity would be 5% higher without four-phonon scattering, and 2% higher in the relaxation-time approximation.", "Our own correction for the longest sound waves, which phono3py's mesh samples poorly, gives 12% of the conductivity.", "The grains' walls are taken to scatter every phonon. The conductivity in grains includes 0.29 W/(m K) of tunnelling, which was calculated again with the walls' scattering added to the modes' widths. The values by axis within one grain include tunnelling.", "By the fitted force constants, the lowest optical mode at Γ is 93 cm⁻¹, moving the atoms mostly perpendicular to c, with 100% of its kinetic energy on O; and the lowest mode of the waves that double the cell, at the zone-boundary point q = (0, 0, 1), is 55 cm⁻¹, moving the atoms mostly perpendicular to c, with 64% of its kinetic energy on Dy, 21% on As and 15% on O. A mode can be low because its atoms are heavy, so these shares needn't show which atom is held most loosely.", "A separate calculation of its harmonic spectrum, by frozen waves, found no imaginary mode at its own wavevectors."]}, "run_times": {"this_property": ["Drawing of randomly displaced supercells: 2 s on 4 vCPUs (AMD EPYC).", "Our DFT code, r²SCAN single point, 80 runs: from 9 s (36 atoms, 2×2×2 k-mesh) to 1.8 min (60 atoms, 2×2×2 k-mesh) on 4 vCPUs, summing to 35 min.", "Our DFT code, r²SCAN DFPT permittivity and Born charges with their ground state (12 atoms, 4×4×4 k-mesh, 4×4×4 k-mesh for the field's response in a reduced basis, 8×8×8 k-mesh for the sum of the electric susceptibility): 4.7 min on 4 vCPUs (AMD EPYC 7R43).", "phono3py and FourPhonon, phonon Boltzmann transport with three-phonon scattering and randomly sampled four-phonon processes, after a fit of force constants to given forces (12 atoms, 686 three-phonon q-points): 3.8 min on 16 vCPUs (AMD EPYC).", "Together these used 3.7 vCPU-hours."]}}